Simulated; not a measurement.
{"formula": "SnRuSbO6", "space_group": "P4_2nm", "property": "Bader charges", "method": {"name": "r²SCAN, with Bader's analysis of the density", "program": "our DFT code", "known_error": "In our tests on over 100 crystals, our DFT code's and VASP's mean charges of an element differed by 0.01 e in the median, and by about 0.3 e at most, in perchlorates, where our DFT code's match a calculation with all the electrons."}, "notes": ["A Bader charge is not an oxidation state: in a salt it's usually smaller, and in an alloy it also counts how the atoms share the space.", "Our own script averages the atoms' charges, and gives any maximum of the density on a bond between two like atoms of a non-metal or metalloid to those atoms.", "The values leave out spin–orbit coupling.", "The remaining notes are on the crystal's structure and ground state.", "The magnetic orders were compared without spin–orbit coupling, which is strong on Ru, and can change which is lowest.", "r²SCAN can choose the wrong magnetic order, or give one to a crystal that really has none."], "caution": "The crystal's structure or ground state is in some doubt; see the notes after the results.", "structure": {"cell": {"a": 4.674, "c": 9.517}, "sites": [["Sn", "2a", 0, 0, 0], ["Ru", "2a", 0, 0, 0.3327], ["Sb", "2a", 0, 0, 0.6664], ["O", "4c", 0.1898, 0.1898, 0.5029], ["O", "4c", 0.1976, 0.1976, 0.1663], ["O", "4c", 0.1947, 0.1947, 0.8294]], "relaxed_in": "r²SCAN", "starting_structure": "a calculated one from the Alexandria database"}, "values": {"mean_charges_e": {"Sn": 2.61, "Ru": 1.65, "Sb": 3.03, "O": -1.21}, "mean_basin_volumes_Å3": {"Sn": 9.9, "Ru": 11.9, "Sb": 9.3, "O": 12.1}}, "ground_state": {"method": "r²SCAN", "program": "our DFT code", "energy_above_hull_meV_per_atom": 19, "magnetic_order": "antiferromagnetic", "kind_of_order_is_decided_in_this_method": false}, "notes_on_the_results": {"notes": ["The remaining notes are on the crystal's structure and ground state.", "The magnetic order is undecided, since the lowest states are too close to rank with confidence.", "The gap depends on the order: in r²SCAN and on the same k-points, another state, with a net moment of 1.0 μB per formula unit, has a gap that is 0.15 eV narrower.", "The ground state's band edges weren't searched for again with spin–orbit coupling, so its gap with that may be too wide.", "Without a U, the gap in r²SCAN of a compound with moments on an open d shell can be several times too narrow."]}, "run_times": {"this_property": ["Our DFT code, r²SCAN single point with Bader charges (36 atoms, 96 k-points, spin-polarised): 84 s on 16 vCPUs (AMD EPYC)."]}}